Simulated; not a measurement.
{"formula": "MgIrGe", "space_group": "Pnma", "property": "plasma frequency and Fermi velocity", "method": {"name": "r²SCAN", "program": "The DFT code and BoltzTraP2 26.3.1", "known_error": "In our tests on 28 metals, its plasma frequencies missed the measured ones by 13% in the median and were mostly too high, most of all in the magnets Fe and FeSn, at 1.7 and 2.6 times the measured."}, "notes": ["BoltzTraP2 interpolated the bands from 1211 irreducible k-points. The sums over the Fermi surface are at 300 K, without spin–orbit coupling. The plasma frequency is Drude's, unscreened. All electrons are taken to have one mean free path λ, which isn't calculated. Correlations that make electrons heavier are left out."], "structure": {"cell": {"a": 6.629, "b": 4.115, "c": 7.181}, "sites": [["Mg", "4c", 0.0156, 0.25, 0.1685], ["Ir", "4c", 0.1594, 0.25, 0.541], ["Ge", "4c", 0.2922, 0.25, 0.8631]], "relaxed_in": "r²SCAN", "starting_structure": "a calculated one, made by putting other elements into a structure from the Materials Project or the Crystallography Open Database and relaxing it with the learned potential PET-OMat"}, "values": {"plasma_frequency_eV": 4.2, "rms_fermi_velocity_1e5_m_per_s": 5.55, "resistivity_times_mean_free_path_1e-16_ohm_m2": 16.4, "lowest_plasma_frequency_eV": 3.23, "highest_plasma_frequency_eV": 5.43, "resistivity_times_mean_free_path_along_best_axis_1e-16_ohm_m2": 10.3, "resistivity_times_mean_free_path_along_worst_axis_1e-16_ohm_m2": 23.7}, "ground_state": {"method": "r²SCAN", "program": "dft", "energy_above_hull_meV_per_atom": 0, "magnetic_order": "none"}, "notes_on_the_results": {"notes": ["The plasma frequency is 5.43 eV along b, 3.59 along c and 3.23 along a, with a root mean square of 4.20. On their own k-mesh, these sums have 0.36 states per eV and atom at the Fermi level.", "The resistivity times λ is 10.3 × 10⁻¹⁶ Ω m² along b, 22.7 along c and 23.7 along a, with a harmonic mean of 16.4."]}, "run_times": {"this_property": ["r²SCAN single point with band energies, 7 runs (12 atoms, 224 k-points): from 9 s (bands at 81 k-points) to 36 s (bands at 1,211 k-points) on 16 vCPUs, summing to 2.1 min.", "BoltzTraP2, band interpolation and Boltzmann transport, 4 runs (12 atoms, 4 bands): from 4 s (189 irreducible k-points) to 10 s (1,211 irreducible k-points) on 4 vCPUs, summing to 24 s.", "Together these used 35 vCPU-minutes."]}}